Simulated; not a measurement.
{"formula": "ZrPd2Ag", "space_group": "Pmmn", "property": "plasma frequency and Fermi velocity", "method": {"name": "r²SCAN", "program": "The DFT code and BoltzTraP2 26.3.1", "known_error": "In our tests on 28 metals, its plasma frequencies missed the measured ones by 13% in the median and were mostly too high, most of all in the magnets Fe and FeSn, at 1.7 and 2.6 times the measured."}, "notes": ["BoltzTraP2 interpolated the bands from 270 irreducible k-points. The sums over the Fermi surface are at 300 K, without spin–orbit coupling. The plasma frequency is Drude's, unscreened. All electrons are taken to have one mean free path λ, which isn't calculated. Correlations that make electrons heavier are left out."], "values": {"plasma_frequency_eV": 4.62, "rms_fermi_velocity_1e5_m_per_s": 5.72, "resistivity_times_mean_free_path_1e-16_ohm_m2": 13.9, "lowest_plasma_frequency_eV": 3.51, "highest_plasma_frequency_eV": 5.12, "resistivity_times_mean_free_path_along_best_axis_1e-16_ohm_m2": 11.3, "resistivity_times_mean_free_path_along_worst_axis_1e-16_ohm_m2": 23.2}, "structure": {"origin_choice": 2, "cell": {"a": 4.732, "b": 5.759, "c": 4.92}, "sites": [["Zr", "2a", 0.25, 0.25, 0.1729], ["Pd", "4e", 0.25, 0.5002, 0.6783], ["Ag", "2b", 0.25, 0.75, 0.1878]], "relaxed_in": "r²SCAN", "starting_structure": "a calculated one from the Alexandria database"}, "ground_state": {"method": "r²SCAN", "program": "dft", "energy_above_hull_meV_per_atom": 42, "magnetic_order": "none"}, "notes_on_the_results": {"notes": ["The plasma frequency is 5.12 eV along b, 5.04 along a and 3.51 along c, with a root mean square of 4.62. On their own k-mesh, these sums have 0.42 states per eV and atom at the Fermi level.", "The resistivity times λ is 11.3 × 10⁻¹⁶ Ω m² along b, 11.8 along a and 23.2 along c, with a harmonic mean of 13.9."]}, "run_times": {"this_property": ["r²SCAN single point with band energies (8 atoms, 336 k-points, bands at 108 k-points): 20 s on 4 vCPUs (AMD EPYC).", "r²SCAN single point with band energies, 2 runs (8 atoms, 336 k-points): 12 s (bands at 270 k-points) and 14 s (bands at 320 k-points) on 16 vCPUs.", "BoltzTraP2, band interpolation and Boltzmann transport, 2 runs (8 atoms, 6 bands): 7 s (108 irreducible k-points) and 8 s (270 irreducible k-points) on 4 vCPUs (AMD EPYC).", "Together these used 9.3 vCPU-minutes."]}}